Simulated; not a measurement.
{"formula": "Ti3Ni4Sb4", "space_group": "I-42m", "property": "surface energy and band edges", "of": {"face": "(0 0 1)", "terminations": ["half a plane of Ni, with Sb at 1.24 Å beneath it as cut", "half a plane of Ni, with TiSb2 at 1.50 Å beneath it as cut"]}, "method": {"name": "r²SCAN on a slab, with HSE06 for the band edges that are marked so", "program": "dft", "known_error": "In our tests on ten faces, ionisation energies were on average 0.4 eV off in HSE06 and 0.8 in r²SCAN, and up to 1.1 and 1.7 too low (MgO), and seven faces' affinities 0.3 and 0.4 eV off on average, and up to 0.9 and 1.2; the surface energy is untested."}, "notes": ["The slab has no spin, so any moment that Ni would take up at the face is left out.", "The band edges given are the crystal's own.", "The surface stress is rough: in our test on one face of a metal, it went from 0.8 to 1.9 N/m with the mesh and the thickness.", "The cut leaves half of one plane on each side, and a face that ends in a whole plane can have very different values.", "The slab's two sides differ, so its energy and stress are their means, and any pair of numbers is in the order of the terminations.", "The slab is bare and stoichiometric. A learned potential (PET-OMat) chose its cut and starting positions, from which r²SCAN relaxed it, with its middle held. A reconstruction may have been missed.", "The values leave out spin–orbit coupling."], "caution": "Some of these results are doubtful; see the notes after them.", "values": {"mean_surface_energy_J_per_m2": 1.74, "ionisation_energy_eV": [4.4, 4.65], "electron_affinity_eV": [3.68, 3.93], "ionisation_energy_hse06_eV": [4.42, 4.8], "electron_affinity_hse06_eV": [3.6, 3.98], "work_function_eV": [3.96, 4.22], "mean_tensile_surface_stress_averaged_over_directions_N_per_m": 0.9, "outer_atoms_move_out_from_slab_middle_A": [{"Ni": -0.23}, {"Ni": -0.5}]}, "structure": {"cell": {"a": 5.878, "c": 11.621}, "sites": [["Ti", "2a", 0, 0, 0], ["Ti", "4d", 0, 0.5, 0.25], ["Ni", "8i", 0.236, 0.236, 0.1295], ["Sb", "4c", 0, 0.5, 0], ["Sb", "4e", 0, 0, 0.2641]], "relaxed_in": "r²SCAN", "starting_structure": "a calculated one from the Open Quantum Materials Database", "slab": {"atoms": 33, "thickness_A": 17.4, "surface_cell": {"a": 5.88, "b": 5.88, "gamma": 90.0}}}, "ground_state": {"method": "r²SCAN", "program": "dft", "energy_above_hull_meV_per_atom": 0, "magnetic_order": "none"}, "notes_on_the_results": {"notes": ["The slab has no gap, because its faces have states of their own or charge passes between them. Moments or a larger reconstruction could open a gap and lower the energy.", "HSE06 was run on a mesh that is coarse for a slab with no gap, so its band edges are less sure.", "The cut breaks 11.6 Ni–Sb (2.51 to 2.57 Å), 8.7 Ti–Ni (2.47 to 2.51 Å) and 8.7 Ti–Sb (2.91 to 3.07 Å) bonds per nm², for the two new faces together.", "Another cut of this face gives 1.78 J/m², as the mean of its two sides.", "The remaining notes are on the crystal's structure and ground state.", "Without spin–orbit coupling, a narrow gap in r²SCAN of a compound of Sb, Te, Hg or Tl can be too wide as well as too narrow."]}, "run_times": {"this_property": ["The learned potential PET-OMat, first guess at the structure, which DFT may not use (11 atoms): 9 s on 4 vCPUs (AMD EPYC).", "The learned potential PET-OMat, screening and relaxations of candidate slabs, 4 runs (at most 128 atoms): from 56 s (1 face) to 4.4 min (12 faces) on 16 vCPUs (AMD EPYC), summing to 8.0 min.", "r²SCAN single point, 27 runs: from 17 s (44 atoms, 6 k-points, cell with vacuum) to 1.8 min (55 atoms, 64 k-points, cell with vacuum) on 16 vCPUs (AMD EPYC), summing to 24 min.", "r²SCAN single point, 8 runs: from 23 s (11 atoms, 144 k-points) to 70 s (22 atoms, 105 k-points) on 4 vCPUs (AMD EPYC), summing to 4.9 min.", "r²SCAN relaxation in a fixed cell, 16 runs (cell with vacuum): from 18 s (22 atoms, 16 k-points, 4 steps) to 2.5 min (66 atoms, 12 k-points, 6 steps) on 16 vCPUs (AMD EPYC), summing to 17 min.", "HSE06 single point with band energies (11 atoms, 75 k-points, bands at 3 k-points): 34 s on 16 vCPUs (AMD EPYC).", "r²SCAN single point with band energies, 2 runs (11 atoms, bands at 1 k-point): 11 s (75 k-points) and 13 s (5×5×5 k-mesh) on 4 vCPUs (AMD EPYC).", "r²SCAN single point with band energies, 2 runs (66 atoms, cell with vacuum): 2.8 min (12 k-points, bands at 17 k-points) and 3.1 min (15 k-points, bands at 18 k-points) on 16 vCPUs (AMD EPYC).", "HSE06 single point, 6 runs (cell with vacuum): from 76 s (22 atoms, 16 k-points) to 3.5 min (44 atoms, 6 k-points) on 16 vCPUs (AMD EPYC), summing to 13 min.", "Together these used 19 vCPU-hours.", "These runs were for 6 cuts of its faces together."]}}